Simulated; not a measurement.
{"formula": "Ni2Pd3O8", "space_group": "C2/m", "property": "band gap and magnetic moments under pressure", "method": {"name": "r²SCAN+U (U = 2.4 eV on Ni), from cells of slightly less and more volume with the shape and atoms relaxed, at 0 K", "program": "dft", "known_error": "In our tests of r²SCAN on nine mostly stiff crystals without moments, the gap's dE/d ln V was on average 1.0 eV from the measured one and its dE/dP 7 meV per GPa, though a soft crystal's error per GPa can be many times that, and those tests say nothing of a magnet's slopes."}, "notes": ["The remaining notes are on the crystal's structure and ground state.", "In our tests on oxides of divalent Mn or Ni, the gap in r²SCAN with a U was mostly too narrow, by up to 1.8 eV.", "r²SCAN+U can choose the wrong magnetic order, or give one to a crystal that really has none."], "structure": {"cell": {"a": 9.408, "b": 5.925, "c": 5.149, "beta": 97.36}, "sites": [["Ni", "4i", 0.2945, 0, 0.9416], ["Pd", "2a", 0, 0, 0], ["Pd", "4h", 0, 0.2526, 0.5], ["O", "4i", 0.1095, 0, 0.3547], ["O", "4i", 0.3865, 0, 0.6247], ["O", "8j", 0.1249, 0.2317, 0.8515]], "relaxed_in": "r²SCAN+U (U = 2.4 eV on Ni)", "starting_structure": "a calculated one from the Alexandria database"}, "values": {"gap_slope_with_pressure_meV_per_GPa": 12.8, "gap_slope_with_log_volume_eV": -1.74, "least_direct_gap_slope_with_log_volume_eV": -1.54, "log_moment_slope_with_log_volume": 0.03, "hydrostatic_bulk_modulus_GPa": 136}, "ground_state": {"method": "r²SCAN+U", "program": "dft", "energy_above_hull_meV_per_atom": 35, "band_gap_eV": 1.21, "magnetic_order": "antiferromagnetic"}, "notes_on_the_results": {"notes": ["With 2% less and more volume (steps of 0.02 in ln V), and the shape and atoms relaxed, in the same magnetic order, the pressure changes by +2.83 and −2.61 GPa, which is a bulk modulus of 136 GPa. Each 1% of volume changes a by 0.65%, b by 0.21% and c by 0.20%, and the angles too.", "The r²SCAN+U gap changes by +35 meV when squeezed and by −34 meV when stretched, so dE/d ln V is −1.74 eV and dE/dP is 12.8 meV per GPa.", "The least direct gap changes by +31 meV when squeezed and by −31 meV when stretched, so its dE/d ln V is −1.54 eV and its dE/dP is 11.3 meV per GPa.", "The integral of the spin density's size, which is 0.30 μB per atom, changes by −0.08% when squeezed and by +0.06% when stretched, so d ln m/d ln V is 0.03."]}, "run_times": {"this_property": ["r²SCAN+U relaxation in a fixed cell, 7 runs (13 atoms, 288 k-points, spin-polarised): from 17 s (1 step) to 69 s (5 steps) on 16 vCPUs (AMD EPYC), summing to 5.3 min.", "r²SCAN+U single point with band energies, 3 runs (13 atoms, 288 k-points, spin-polarised): from 19 s (bands at 79 k-points) to 28 s (bands at 75 k-points) on 16 vCPUs (AMD EPYC), summing to 71 s.", "Together these used 1.7 vCPU-hours."]}}